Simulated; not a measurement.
{"formula": "Sr3Cu2Sc2O5S2", "space_group": "I4/mmm", "property": "an insulator's band gap by Slater's half-occupation idea, a semilocal stand-in for GW", "method": {"name": "the DFT-1/2 method, starting from the crystal as relaxed in r²SCAN", "program": "VASP 6.6.1; Quantum ESPRESSO 7.5 for the free atoms' tabulated potentials", "run_in": "PBEsol-1/2", "in_general": "Ferreira, Marques and Teles's method (2008) adds to PBEsol the change in an atom's potential on losing half an electron, cut off to give the widest gap. It is self-consistent, without spin–orbit coupling. Against Tran and Blaha's measured gaps (2017), ours average 0.3 eV too wide for 32 semiconductors (at worst 1.0), and too narrow for five wide-gap oxides (0.5), seven wide-gap halides (1.0), and copper(I) oxide and halides (0.9). Quantum ESPRESSO's atomic code gives that change in the potential, and VASP the levels. Our own scripts trim the change, add it to the PAW data, choose the shells and radii, and find the band edges.", "caveats": ["The compounds of copper(I) that we compared with measurement have much Cu d at the top too. On average the gaps of three halides and an oxide came out 0.9 eV too narrow, and those of six chalcopyrites with S, Se or Te 0.3 eV.", "Its base functional and its rule for d shells were kept here partly because the alternatives overshot measured gaps further, and this crystal may have been among those compared."]}, "notes": ["In plain PBEsol, the valence top's projection on the atoms' orbitals is 62% Cu d and 35% S p. Half an electron was taken from each of Cu 3d and S 3p."], "caution": "Some of these results are doubtful; see the notes after them.", "values": {"band_gap_in_PBEsol-1/2_in_eV": 3.0, "excess_of_the_least_direct_gap_over_the_band_gap_in_PBEsol-1/2_in_eV": 0}, "structure": {"cell": {"a": 4.068, "c": 25.936}, "sites": [["Sr", "2a", 0, 0, 0], ["Sr", "4e", 0, 0, 0.1445], ["Cu", "4d", 0, 0.5, 0.25], ["Sc", "4e", 0, 0, 0.4237], ["O", "2b", 0, 0, 0.5], ["O", "8g", 0, 0.5, 0.0864], ["S", "4e", 0, 0, 0.3009]], "relaxed_in": "r²SCAN", "starting_structure": "a measured one from the Crystallography Open Database"}, "notes_on_the_results": {"notes": ["Band gap in PBEsol-1/2, by VASP, on the structure that r²SCAN gave: 3.00 eV, direct, at Γ.", "The radii were scanned on a coarser k-mesh, where plain PBEsol gives a gap of 1.68 eV. With Cu 3d's potential cut off at 0.95, 1.12 and 1.31 Å, the gap is 2.95, 3.00 and 2.96 eV, against 2.09 without it, so 1.13 Å was taken, at the peak of a curve through those. With S 3p's potential cut off at 1.53, 1.79 and 2.10 Å, the gap is 2.84, 3.00 and 2.83 eV, against 2.31 without it, so 1.79 Å was taken.", "With the correction, O 2p holds 20% of the top on that mesh, short of the quarter from which a shell is corrected. Correcting it too would give 3.14 eV there, in place of 3.00. That threshold is only a convention, and a like crystal may fall on its other side.", "With the correction, the projection is 48% Cu d, 30% S p and 20% O p at the valence top, and 43% Sr s, 23% S s and 16% Cu s at the conduction bottom. The compounds of copper(I) that we compared with measurement have much Cu d at the top too. On average the gaps of three halides and an oxide came out 0.9 eV too narrow, and those of six chalcopyrites with S, Se or Te 0.3 eV.", "Band gap in r²SCAN itself, by our DFT code in the ground state: 2.26 eV, direct, at Γ."]}, "run_times": {"this_calculation": ["VASP, PBEsol-1/2 ground state and band-edge search, with the coarser runs that choose the correction (14 atoms, 49 k-points): 6.5 min on 16 vCPUs (Intel Xeon)."]}}